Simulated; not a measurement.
{"formula": "Cu2MgSiSe2S2", "space_group": "Fmm2", "property": "Raman spectrum", "method": {"name": "harmonic modes at Γ, from force constants, Born charges and Raman tensors by perturbation theory in r²SCAN, with Placzek's formula for a powder's areas at 532 nm and 300 K, off resonance", "program": "The DFT code, with our own scripts for the modes, their symmetries and their areas", "known_error": "In our tests on 40 insulators, half of 110 measured Raman lines were met within 1.4%, and nine in ten within 7%; the line of largest area was the one that is measured strongest in 8 of 10 crystals (whose spectra we took from memory), and no efficiency was set against a measured one."}, "notes": ["Strongest means of largest area. Widths aren't calculated, and a narrow line may stand taller.", "Only a few kinds of bond are examined in naming a mode's motion, so it may also stretch others.", "Copper's filled 3d levels lie too high in r²SCAN, which often makes the gap far too narrow, so the electrons' response may be several times too large.", "Stability away from Γ wasn't calculated.", "The remaining notes are on the crystal's structure and ground state.", "r²SCAN puts Cu's and Ag's filled d levels too high, so such a compound's gap is typically 0.6 to 1.1 eV too narrow, and can close."], "caution": "Some of these results are doubtful; see the notes after them.", "values": {"lines_allowed_by_symmetry": 21, "strongest_line_cm-1": 282, "strongest_line_percent_of_area": 29, "strongest_line_efficiency_1e-9_per_cm_per_sr": 1600, "total_efficiency_1e-9_per_cm_per_sr": 5300, "lines": [{"frequency_cm-1": 67, "symmetry": "B2", "area_percent_of_strongest": 6, "kinetic_energy_and_motion": "Cu 45%, Se 39%"}, {"frequency_cm-1": 77, "symmetry": "A2", "area_percent_of_strongest": 3, "kinetic_energy_and_motion": "Cu 82%"}, {"frequency_cm-1": 84, "symmetry": "B1", "area_percent_of_strongest": "<1", "kinetic_energy_and_motion": "S 36%, Cu 27%, Mg 24%"}, {"frequency_cm-1": 106, "symmetry": "B2", "area_percent_of_strongest": 4, "kinetic_energy_and_motion": "Cu 68%, Se 24%"}, {"frequency_cm-1": 112, "symmetry": "B1", "area_percent_of_strongest": "<1", "kinetic_energy_and_motion": "Cu 84%"}, {"frequency_cm-1": 130, "symmetry": "A1", "area_percent_of_strongest": 3, "kinetic_energy_and_motion": "Se 44%, Mg 32%"}, {"frequency_cm-1": 155, "symmetry": "A1", "area_percent_of_strongest": 6, "kinetic_energy_and_motion": "Cu 55%, Se 32%"}, {"frequency_cm-1": 173, "symmetry": "B2", "area_percent_of_strongest": 12, "kinetic_energy_and_motion": "Se 56%, Cu 37%"}, {"frequency_cm-1": 182, "symmetry": "B1", "area_percent_of_strongest": 25, "kinetic_energy_and_motion": "Se 50%, Cu 43%"}, {"frequency_cm-1": 187, "symmetry": "A2", "area_percent_of_strongest": 6, "kinetic_energy_and_motion": "Se 84%"}, {"frequency_cm-1": 228, "symmetry": "A1", "area_percent_of_strongest": 18, "kinetic_energy_and_motion": "Se 41%, S 35%, Mg 24%"}, {"frequency_cm-1": 240, "symmetry": "B1", "area_percent_of_strongest": 39, "kinetic_energy_and_motion": "S 53%, Si 21%"}, {"frequency_cm-1": 269, "symmetry": "B2", "area_percent_of_strongest": 37, "kinetic_energy_and_motion": "Mg 41%, S 38%"}, {"frequency_cm-1": 279, "symmetry": "B2", "area_percent_of_strongest": 36, "kinetic_energy_and_motion": "Mg 39%, S 38%"}, {"frequency_cm-1": 282, "symmetry": "A1", "area_percent_of_strongest": 100, "kinetic_energy_and_motion": "S 44%, Se 36%"}, {"frequency_cm-1": 300, "symmetry": "A2", "area_percent_of_strongest": 13, "kinetic_energy_and_motion": "S 93%"}, {"frequency_cm-1": 318, "symmetry": "B1", "area_percent_of_strongest": 2, "kinetic_energy_and_motion": "Mg 59%, S 40%"}, {"frequency_cm-1": 339, "symmetry": "A1", "area_percent_of_strongest": 26, "kinetic_energy_and_motion": "S 63%, Mg 25%"}, {"frequency_cm-1": 405, "symmetry": "B2", "area_percent_of_strongest": "<1", "kinetic_energy_and_motion": "Si 84%, Se 15%; stretches Si–Se"}, {"frequency_cm-1": 462, "symmetry": "A1", "area_percent_of_strongest": 3, "kinetic_energy_and_motion": "Si 65%, S 31%; stretches Si–S"}, {"frequency_cm-1": 467, "symmetry": "B1", "area_percent_of_strongest": 2, "kinetic_energy_and_motion": "Si 58%, S 41%; stretches Si–S"}], "optical_modes_by_where_symmetry_allows_them": {"Raman": "3A2", "Raman and infrared": "6A1 + 6B1 + 6B2"}, "mean_electronic_permittivity": 6.59}, "structure": {"cell": {"a": 7.811, "b": 7.832, "c": 10.548}, "sites": [["Cu", "8b", 0.25, 0.25, 0], ["Mg", "4a", 0, 0, 0.2234], ["Si", "4a", 0, 0, 0.7328], ["Se", "8c", 0, 0.2318, 0.864], ["S", "8d", 0.2214, 0, 0.6101]], "relaxed_in": "r²SCAN", "starting_structure": "a calculated one from the Open Quantum Materials Database"}, "ground_state": {"method": "r²SCAN", "program": "dft", "energy_above_hull_meV_per_atom": 25, "magnetic_order": "none"}, "notes_on_the_results": {"notes": ["In the vibration at 282 cm⁻¹, with the largest move of an atom taken as 0.1 Å, the first-order changes of length include +0.04 Å for Si–S (2.16 Å long), +0.10 Å for Si–Se (2.28 Å long), −0.06 Å for Cu–S (2.29 Å long), −0.02 Å for Cu–Se (2.43 Å long), +0.07 Å for Mg–S (2.48 Å long) and −0.07 Å for Mg–Se (2.57 Å long).", "With a least direct gap of only 1.67 eV in r²SCAN, the Raman strengths are rough, and in our test a gap of 1.2 eV gave ZnO the wrong strongest line. They grow fast as a gap narrows, so any error in the gap shows in them, and a laser of 2.33 eV that is near the real gap, or above it, gives other strengths, by resonance.", "Polar modes are given at their transverse frequencies, with only the Raman area that is scattered within about 15 cm⁻¹ of those. Their longitudinal and oblique waves scatter at other frequencies, up to 494 cm⁻¹, and are left out of the lines, the total and the shares."]}, "run_times": {"this_property": ["r²SCAN DFPT Γ-point phonons, permittivity and Born charges with their ground state (8 atoms, 96 k-points, further k-points of its own for the field's response): 42 s on 16 vCPUs (AMD EPYC).", "r²SCAN DFPT Raman tensors and χ⁽²⁾ with their ground state (8 atoms, 4×4×4 k-mesh, 7×7×7 k-mesh for the density and further k-points of its own for the field's response): 3.4 min on 16 vCPUs (AMD EPYC).", "Together these used 65 vCPU-minutes."]}}